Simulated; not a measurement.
{"formula": "Ba5Y8Co4O21", "space_group": "I4/m", "property": "band gap and magnetic moments under pressure", "method": {"name": "r²SCAN+U (U = 2.3 eV on Co), from cells of slightly less and more volume with the shape and atoms relaxed, at 0 K", "program": "dft", "known_error": "In our tests of r²SCAN on nine mostly stiff crystals without moments, the gap's dE/d ln V was on average 1.0 eV from the measured one and its dE/dP 7 meV per GPa, though a soft crystal's error per GPa can be many times that, and those tests say nothing of a magnet's slopes."}, "notes": ["The remaining notes are on the crystal's structure and ground state.", "In our tests on oxides, the gap in r²SCAN with a U missed measured ones by 0.5 eV on average, and was about as often too wide as too narrow.", "r²SCAN+U can choose the wrong magnetic order, or give one to a crystal that really has none."], "caution": "Some of these results are doubtful; see the notes after them.", "structure": {"cell": {"a": 13.747, "c": 5.714}, "sites": [["Ba", "2a", 0, 0, 0], ["Ba", "8h", 0.1386, 0.4633, 0], ["Y", "8h", 0.1668, 0.7514, 0], ["Y", "8h", 0.357, 0.5885, 0], ["Co", "8h", 0.0411, 0.2485, 0], ["O", "2b", 0, 0, 0.5], ["O", "8h", 0.0381, 0.6292, 0], ["O", "16i", 0.0478, 0.8213, 0.2494], ["O", "16i", 0.1472, 0.2584, 0.246]], "relaxed_in": "r²SCAN+U (U = 2.3 eV on Co)", "starting_structure": "a guess, made by putting other elements into another crystal's structure, and relaxing or resizing it with learned potentials"}, "values": {"gap_slope_with_pressure_meV_per_GPa": -24.9, "gap_slope_with_log_volume_eV": 3.25, "least_direct_gap_slope_with_log_volume_eV": 2.66, "log_moment_slope_with_log_volume": 0.0, "hydrostatic_bulk_modulus_GPa": 131}, "ground_state": {"method": "r²SCAN+U", "program": "dft", "energy_above_hull_meV_per_atom": 0, "band_gap_eV": 2.57, "magnetic_order": "ferromagnetic", "kind_of_order_is_decided_in_this_method": false}, "notes_on_the_results": {"notes": ["With 2% less and more volume (steps of 0.02 in ln V), and the shape and atoms relaxed, in the same magnetic order, the pressure changes by +2.73 and −2.50 GPa, which is a bulk modulus of 131 GPa. Each 1% of volume changes a by 0.36% and c by 0.28%.", "The r²SCAN+U gap changes by −67 meV when squeezed and by +63 meV when stretched, so dE/d ln V is 3.25 eV and dE/dP is −24.9 meV per GPa.", "The least direct gap changes by −54 meV when squeezed and by +53 meV when stretched, so its dE/d ln V is 2.66 eV and its dE/dP is −20.3 meV per GPa.", "The integral of the spin density's size, which is 0.32 μB per atom, changes by 0.00% when squeezed and by 0.00% when stretched, so d ln m/d ln V is 0.00. The net moment doesn't change.", "Its elastic constants didn't settle whether the structure is mechanically stable, and these results are for it with its symmetry kept.", "The remaining notes are on the crystal's structure and ground state.", "The magnetic order is undecided, since the lowest states are too close to rank with confidence.", "The gap depends on the order: in r²SCAN+U and on the same k-points, another state, with opposed spins and no net moment, has a gap that is 0.22 eV wider."]}, "run_times": {"this_property": ["r²SCAN+U relaxation in a fixed cell, 5 runs (38 atoms, 81 k-points, spin-polarised): from 65 s (1 step) to 2.5 min (4 steps) on 16 vCPUs (Intel Xeon), summing to 9.7 min.", "r²SCAN+U single point with band energies, 3 runs (38 atoms, 81 k-points, bands at 38 k-points, spin-polarised): 87 s to 1.8 min each on 16 vCPUs (Intel Xeon), summing to 5.0 min.", "Together these used 3.9 vCPU-hours."]}}